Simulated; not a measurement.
{"formula": "PmSmO2Cl2", "space_group": "P4mm", "property": "refractive index and optical absorption", "method": {"name": "r²SCAN by independent particles, moved to HSE06's gap, without excitons, local fields, phonons or spin–orbit coupling", "program": "our DFT code", "known_error": "We have no test with 4f electrons held in the core, and in our tests on 54 other crystals with direct gaps over 1.2 eV, it missed the refractive index measured below the gap by 3% on average."}, "notes": ["The 4f electrons of Pm and Sm are held in the core, so every transition from or to them is missing, and the real crystal can absorb light below these onsets.", "The onsets share the error of HSE06's gap. In our tests on 19 crystals other than halides to which it gave over 6 eV, HSE06 missed the measured gap, mostly an edge of absorption, by 0.65 eV on average, and was usually too narrow.", "The remaining notes are on the crystal's structure and ground state.", "Pm and Sm are calculated as trivalent, with their 4f electrons held in the core, so those moments and levels are left out. Their PAW files are pslibrary's, regenerated with an added f projector that was set by agreement with VASP.", "Sm's empty 4f level may really lie below the conduction band, and narrow the gap.", "The gap in r²SCAN is usually too narrow, unless a real 4f level lies inside it."], "structure": {"cell": {"a": 4, "c": 6.759}, "sites": [["Pm", "1a", 0, 0, 0], ["Sm", "1b", 0.5, 0.5, 0.3448], ["O", "2c", 0.5, 0, 0.1745], ["Cl", "1a", 0, 0, 0.5442], ["Cl", "1b", 0.5, 0.5, 0.8011]], "relaxed_in": "r²SCAN", "starting_structure": "a calculated one from the Open Quantum Materials Database"}, "values": {"refractive_index_at_long_wavelengths": 1.99, "electronic_permittivity": 3.95, "refractive_index_at_589_nm": 2.02, "refractive_index_at_589_nm_by_polarisation": {"across c": 2.03, "along c": 1.99}, "birefringence_at_long_wavelengths": 0.04, "birefringence_at_589_nm": 0.042, "abbe_number": 44, "onset_of_direct_absorption_at_1_per_μm_eV": 6.75, "onset_above_band_gap_eV": 0.59, "onset_of_direct_absorption_at_10_per_μm_eV": 7.0, "direct_absorption_at_589_nm_per_μm": 0, "efficiency_of_an_ideal_solar_cell_0.5_μm_thick_by_direct_absorption_percent": 0.0}, "ground_state": {"method": "r²SCAN", "program": "our DFT code", "energy_above_hull_meV_per_atom": 0, "magnetic_order_without_4f_moments": "none"}, "notes_on_the_results": {"notes": ["Every transition is moved up by 0.87 eV, which makes the least direct gap 6.16 eV, as in HSE06. That is also its band gap.", "The transition across r²SCAN's least direct gap, at Γ, is forbidden or nearly so: its Kane energy 2|p|²/m is under 0.01 eV. The first transition at that point whose mean Kane energy is 1 eV or more lies 1.34 eV higher.", "Direct absorption that is under 1 per μm, but can still matter in a thick piece, begins at the least direct gap of 6.16 eV.", "Some polarisation reaches 1 per μm at 6.73 eV, and at 6.94 eV all of them do, a spread of 0.22 eV. By axis, it is first reached at 6.73 eV across c and 6.94 eV along c.", "Up to 13 eV, the mean ε₂, smoothed by 0.1 eV, has peaks of 9.3 at 9.0 eV and 7.8 at 10.3 eV."]}, "run_times": {"this_property": ["Our DFT code, HSE06 single point with band energies (6 atoms, 75 k-points, bands at 6 k-points): 46 s on 16 vCPUs (Intel Xeon).", "Our DFT code, r²SCAN single point with independent-particle optics (6 atoms, 150 k-points, 75-point k-mesh for the optics, 57 bands, k·p interpolation between the k-points): 28 s on 4 vCPUs (Intel Xeon).", "Our DFT code, r²SCAN single point with independent-particle optics (6 atoms, 150 k-points, 1 k-point for the optics, 24 empty bands): 10 s on 4 vCPUs (Intel Xeon).", "Together these used 15 vCPU-minutes."]}}